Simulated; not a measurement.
{"formula": "Ba7H12Br2", "space_group": "P-6", "property": "band gap", "method": {"name": "HSE06, without phonons or spin–orbit coupling, but for the values that name the coupling", "program": "dft"}, "structure": {"cell": {"a": 10.719, "c": 4.301}, "sites": [["Ba", "1a", 0, 0, 0], ["Ba", "3j", 0.4082, 0.1022, 0], ["Ba", "3k", 0.1117, 0.7161, 0.5], ["H", "3j", 0.1234, 0.2756, 0], ["H", "3j", 0.425, 0.363, 0], ["H", "3k", 0.0514, 0.4399, 0.5], ["H", "3k", 0.2138, 0.1047, 0.5], ["Br", "1c", "1/3", "2/3", 0], ["Br", "1f", "2/3", "1/3", 0.5]], "relaxed_in": "r²SCAN", "starting_structure": "a calculated one from the Alexandria database"}, "values": {"band_gap_eV": 4.4, "gap_type": "indirect, but nearly direct", "valence_top_at": "Γ", "conduction_bottom_at": "M", "least_direct_gap_eV": 4.42, "least_direct_gap_at": "M", "band_gap_with_spin_orbit_eV": 4.36}, "ground_state": {"method": "r²SCAN", "program": "dft", "energy_above_hull_meV_per_atom": 0, "band_gap_eV": 3.79, "magnetic_order": "none"}, "notes_on_the_results": {"notes": ["The gap with spin–orbit coupling is HSE06's, less the 0.04 eV that the coupling takes from the gap in r²SCAN on this structure."], "on_the_method": {"known_error": "In our tests on ten ionic halides to which it gave 4 to 6 eV, HSE06 was 1.1 to 2.6 eV narrower than the measured band gap."}}, "run_times": {"this_property": ["HSE06 single point with band energies (21 atoms, 20 k-points, bands at 5 k-points): 30 s on 16 vCPUs (Intel Xeon).", "r²SCAN+SOC single point with band energies (21 atoms, 54 k-points, with a search for the band edges over many further k-points): 34 s on 16 vCPUs (Intel Xeon).", "Together these used 17 vCPU-minutes.", "Of these, the runs added for a study of the band edges with spin–orbit coupling (methods run: r²SCAN+SOC) used 9.1 vCPU-minutes.", "A calculation may also rest on runs that weren't added for it."]}}